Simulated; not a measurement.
{"formula": "MgV6O5F19", "space_group": "P1", "property": "electric field gradients and quadrupole couplings", "method": {"name": "r²SCAN+U+rVV10 (U = 1 eV on V)", "program": "dft", "known_error": "In our tests on 74 crystals, none a known magnet or with a U, 83 quadrupole couplings lay typically 10% from the measured ones, but small ones can be far off, and in four salts with nearly degenerate d orbitals Fe's Mössbauer splittings were mostly 1.6 to 3 times too large."}, "notes": ["The gradients are for atoms at rest. Vzz is the tensor's principal value of largest size. A coupling is the size of eQVzz/h, for the isotope's tabulated quadrupole moment Q (Stone, IAEA, INDC(NDS)-0833, 2021). A site's number counts its element's sites in the structure's order.", "The gradients are those of the magnetic state, whose order, uneven filling of the orbitals or slight distortion can give a site a gradient or an asymmetry that the structure's symmetry forbids. Where it makes a site's atoms differ, the largest is given. An NQR line leaves out the hyperfine field of that order, which would split it.", "The remaining notes are on the crystal's structure and ground state.", "In our tests on five chlorides and bromides, the gap in r²SCAN with a U was up to 1.5 eV too narrow. We have tested no fluoride, whose gap may be several eV too narrow.", "r²SCAN+U+rVV10 can choose the wrong magnetic order, or give one to a crystal that really has none.", "A U can give moments to a compound with one d electron that really has none, as it does the metal SrVO₃, and VO₂, whose ions really pair."], "caution": "Some of these results are doubtful; see the notes after them.", "values": {"sites": {"Mg": {"Vzz_1e21_V_per_m2": 0.55, "asymmetry": 0.15, "isotope": "25Mg", "quadrupole_coupling_size_MHz": 2.63, "highest_NQR_line_MHz": 0.787}, "V1": {"Vzz_1e21_V_per_m2": 3.89, "asymmetry": 0.47, "Vzz_axis": "towards a neighbouring F", "isotope": "51V", "quadrupole_coupling_size_MHz": 4.89, "highest_NQR_line_MHz": 1.02}, "V2": {"Vzz_1e21_V_per_m2": 4.49, "asymmetry": 0.03, "Vzz_axis": "at 64° to its shortest bond (to O)", "isotope": "51V", "quadrupole_coupling_size_MHz": 5.65, "highest_NQR_line_MHz": 1.21}, "V3": {"Vzz_1e21_V_per_m2": 4.5, "asymmetry": 0.03, "Vzz_axis": "at 61° to its shortest bond (to O)", "isotope": "51V", "quadrupole_coupling_size_MHz": 5.66, "highest_NQR_line_MHz": 1.21}, "V4": {"Vzz_1e21_V_per_m2": 9.45, "asymmetry": 0.78, "Vzz_axis": "at 89° to its shortest bond (to O)", "isotope": "51V", "quadrupole_coupling_size_MHz": 11.9, "highest_NQR_line_MHz": 2.38}, "V5": {"Vzz_1e21_V_per_m2": 4.53, "asymmetry": 0.19, "Vzz_axis": "along c (towards a neighbouring F)", "isotope": "51V", "quadrupole_coupling_size_MHz": 5.69, "highest_NQR_line_MHz": 1.22}, "V6": {"Vzz_1e21_V_per_m2": 4.56, "asymmetry": 0.19, "Vzz_axis": "towards a neighbouring F", "isotope": "51V", "quadrupole_coupling_size_MHz": 5.73, "highest_NQR_line_MHz": 1.22}, "O1": {"Vzz_1e21_V_per_m2": 3.07, "asymmetry": 0.51, "isotope": "17O", "quadrupole_coupling_size_MHz": 1.9, "highest_NQR_line_MHz": 0.545}, "O2": {"Vzz_1e21_V_per_m2": -4.01, "asymmetry": 0.97, "isotope": "17O", "quadrupole_coupling_size_MHz": 2.48, "highest_NQR_line_MHz": 0.659}, "O3": {"Vzz_1e21_V_per_m2": 3.97, "asymmetry": 1.0, "isotope": "17O", "quadrupole_coupling_size_MHz": 2.46, "highest_NQR_line_MHz": 0.65}, "O4": {"Vzz_1e21_V_per_m2": 3.04, "asymmetry": 0.51, "isotope": "17O", "quadrupole_coupling_size_MHz": 1.88, "highest_NQR_line_MHz": 0.539}, "O5": {"Vzz_1e21_V_per_m2": -4.13, "asymmetry": 0.35, "isotope": "17O", "quadrupole_coupling_size_MHz": 2.56, "highest_NQR_line_MHz": 0.75}, "F1": {"Vzz_1e21_V_per_m2": 13.0, "asymmetry": 0.09}, "F2": {"Vzz_1e21_V_per_m2": 11.7, "asymmetry": 0.25}, "F3": {"Vzz_1e21_V_per_m2": 9.46, "asymmetry": 0.46}, "F4": {"Vzz_1e21_V_per_m2": 8.75, "asymmetry": 0.24}, "F5": {"Vzz_1e21_V_per_m2": 8.86, "asymmetry": 0.41}, "F6": {"Vzz_1e21_V_per_m2": 5.27, "asymmetry": 0.48}, "F7": {"Vzz_1e21_V_per_m2": 8.91, "asymmetry": 0.43}, "F8": {"Vzz_1e21_V_per_m2": 8.71, "asymmetry": 0.24}, "F9": {"Vzz_1e21_V_per_m2": 5.24, "asymmetry": 0.48}, "F10": {"Vzz_1e21_V_per_m2": 14.6, "asymmetry": 0.05}, "F11": {"Vzz_1e21_V_per_m2": 7.78, "asymmetry": 0.8}, "F12": {"Vzz_1e21_V_per_m2": 5.19, "asymmetry": 0.19}, "F13": {"Vzz_1e21_V_per_m2": 6.56, "asymmetry": 0.46}, "F14": {"Vzz_1e21_V_per_m2": 6.55, "asymmetry": 0.46}, "F15": {"Vzz_1e21_V_per_m2": 5.3, "asymmetry": 0.16}, "F16": {"Vzz_1e21_V_per_m2": 7.71, "asymmetry": 0.77}, "F17": {"Vzz_1e21_V_per_m2": 11.3, "asymmetry": 0.16}, "F18": {"Vzz_1e21_V_per_m2": 11.6, "asymmetry": 0.29}, "F19": {"Vzz_1e21_V_per_m2": 9.46, "asymmetry": 0.46}}}, "structure": {"cell": {"a": 5.367, "b": 5.298, "c": 13.321, "alpha": 78.28, "beta": 90.05, "gamma": 89.66}, "sites": [["Mg", "1a", 0.0123, 0.0062, -0.0171], ["V", "1a", 0.2468, 0.4666, 0.4823], ["V", "1a", 0.3241, 0.1655, 0.1629], ["V", "1a", 0.324, 0.8523, 0.802], ["V", "1a", 0.7289, 0.9395, 0.4804], ["V", "1a", 0.757, 0.6445, 0.1639], ["V", "1a", 0.7567, 0.371, 0.801], ["O", "1a", 0.5429, 0.9505, 0.158], ["O", "1a", 0.4784, 0.5762, 0.799], ["O", "1a", 0.4804, 0.4385, 0.1659], ["O", "1a", 0.5432, 0.065, 0.8044], ["O", "1a", 0.5568, 0.6986, 0.474], ["F", "1a", 0.0375, 0.7836, 0.475], ["F", "1a", -0.031, 0.3715, 0.1558], ["F", "1a", 0.0492, 0.1303, 0.8296], ["F", "1a", 0.2269, 0.0716, 0.2886], ["F", "1a", 0.2582, 0.7756, 0.942], ["F", "1a", 0.28, 0.4638, 0.6118], ["F", "1a", 0.252, 0.2416, 0.0234], ["F", "1a", 0.2197, 0.9409, 0.6769], ["F", "1a", 0.273, 0.5464, 0.3503], ["F", "1a", 0.4486, 0.1707, 0.4898], ["F", "1a", 0.7413, 0.1022, 0.3533], ["F", "1a", 0.7999, 0.3886, 0.6727], ["F", "1a", 0.7572, 0.7387, 0.0214], ["F", "1a", 0.7524, 0.2704, 0.9436], ["F", "1a", 0.7996, 0.6324, 0.292], ["F", "1a", 0.7484, 0.9209, 0.6117], ["F", "1a", 0.9634, 0.2803, 0.4883], ["F", "1a", 0.966, 0.6403, 0.8121], ["F", "1a", 1.0485, 0.883, 0.1358]], "relaxed_in": "r²SCAN+U+rVV10 (U = 1 eV on V)", "starting_structure": "a calculated one from the Materials Project"}, "ground_state": {"method": "r²SCAN+U+rVV10", "program": "dft", "energy_above_hull_meV_per_atom": 39, "magnetic_order": "antiferromagnetic"}, "notes_on_the_results": {"notes": ["By Löwdin's projections, V4's d orbitals hold 3.01 electrons, and dxy + dx²−y² − (dxz + dyz)/2 − dz² is +0.26, with z along the axis of Vzz; V5's d orbitals hold 2.98 electrons, and dxy + dx²−y² − (dxz + dyz)/2 − dz² is +0.61, with z along the axis of Vzz; V6's d orbitals hold 2.98 electrons, and dxy + dx²−y² − (dxz + dyz)/2 − dz² is +0.61, with z along the axis of Vzz. These counts move charge from anions to cations, so they compare only between sites with like neighbours, and to about 0.03 electron. A positive imbalance makes Vzz more positive, but uneven p orbitals, which aren't counted, often outweigh it.", "Where the asymmetry is near 1, Vzz's sign and axis say little.", "The remaining notes are on the crystal's structure and ground state.", "The crystal's relaxation moved far from the starting structure.", "The electrons with a U may settle in several states, and this is the lowest that a search found in this cell."]}, "run_times": {"this_property": ["r²SCAN+U+rVV10 single point with electric field gradients (62 atoms, 64 k-points, spin-polarised): 23 min on 16 vCPUs (AMD EPYC).", "r²SCAN+U+rVV10 single point (62 atoms, 64 k-points, spin-polarised): 18 min on 16 vCPUs (AMD EPYC).", "Together these used 11 vCPU-hours."]}}